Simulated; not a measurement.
{"formula": "ZnCl2·3H2O", "space_group": "P-1", "property": "band gap", "method": {"name": "HSE06, without phonons or spin–orbit coupling, but for the values that name the coupling", "program": "dft", "known_error": "In our tests on crystals of molecules or rare-gas atoms, HSE06's gap was 2 to 4.6 eV narrower than our G₀W₀'s and 3.8 narrower than one measured band gap, though 0.3 above one edge of absorption."}, "structure": {"cell": {"a": 6.298, "b": 6.513, "c": 14.021, "alpha": 91.69, "beta": 99.3, "gamma": 95.4}, "sites": [["Zn", "1a", 0, 0, 0], ["Zn", "1b", 0, 0, 0.5], ["Zn", "2i", 0.3789, 0.6018, 0.2589], ["O", "2i", 0.075, 0.7097, 0.4571], ["O", "2i", 0.0928, 0.0823, 0.8665], ["O", "2i", 0.0824, 0.7075, 0.9747], ["O", "2i", 0.1076, 0.9517, 0.6465], ["O", "2i", 0.3091, 0.1169, 0.4935], ["O", "2i", 0.3148, 0.0959, 0.0667], ["H", "2i", 0.0123, 0.9065, 0.1913], ["H", "2i", 0.0371, 0.6423, 0.393], ["H", "2i", 0.0781, 0.6619, 0.9077], ["H", "2i", 0.0519, 0.8269, 0.6746], ["H", "2i", 0.178, 0.6318, 0.496], ["H", "2i", 0.2049, 0.1961, 0.8671], ["H", "2i", 0.2114, 0.6601, 0.0119], ["H", "2i", 0.2642, 0.9618, 0.6656], ["H", "2i", 0.3613, 0.2434, 0.0728], ["H", "2i", 0.361, 0.0448, 0.1306], ["H", "2i", 0.3657, 0.0898, 0.4344], ["H", "2i", 0.3556, 0.26, 0.5153], ["Cl", "2i", 0.0319, 0.462, 0.2487], ["Cl", "2i", 0.379, 0.9517, 0.2816], ["Cl", "2i", 0.4206, 0.5337, 0.6168], ["Cl", "2i", 0.4958, 0.5667, 0.1158]], "relaxed_in": "r²SCAN+rVV10", "starting_structure": "a measured one from the Crystallography Open Database"}, "values": {"band_gap_eV": 5.94, "gap_type": "direct", "valence_top_at": "Γ", "conduction_bottom_at": "Γ", "least_direct_gap_eV": 5.94, "band_gap_with_spin_orbit_eV": 5.93}, "ground_state": {"method": "r²SCAN+rVV10", "program": "dft", "energy_above_hull_meV_per_atom": 0, "band_gap_eV": 4.96, "magnetic_order": "none"}, "notes_on_the_results": {"notes": ["The gap with spin–orbit coupling is HSE06's, less the 0.01 eV that the coupling takes from the gap in r²SCAN on this structure."]}, "run_times": {"this_property": ["HSE06 single point with band energies (48 atoms, 12 k-points, bands at 7 k-points): 42 s on 16 vCPUs (AMD EPYC).", "r²SCAN single point, 2 runs (48 atoms): 10 s (24 k-points) and 19 s (72 k-points) on 16 vCPUs (AMD EPYC).", "r²SCAN single point with band energies, 2 runs (48 atoms, 24 k-points): 12 s (bands at 29 k-points) and 28 s (bands at 78 k-points) on 16 vCPUs (AMD EPYC).", "r²SCAN+SOC single point with band energies (48 atoms, 24 k-points, with a search for the band edges over many further k-points): 34 s on 16 vCPUs (AMD EPYC).", "Together these used 39 vCPU-minutes.", "Of these, the runs added for a study of the band edges with spin–orbit coupling (methods run: r²SCAN, r²SCAN+SOC) used 27 vCPU-minutes.", "A calculation may also rest on runs that weren't added for it."]}}